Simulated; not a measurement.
{"material": "amorphous SiO₂", "defect": "Cl in place of O", "method": "These results are calculated by density functional theory, in the hybrid HSE06 unless a key names another functional. The film is modelled by 6 periodic cells, with no surface, which were chosen from 12 for a low energy, a wide gap and few dangling bonds. First the learned potential PET-MAD-S 1.6 quenched them from the melt at about 80 K/ps, with springs to keep hot anions from pairing. r²SCAN then aged each by keeping whichever of over 100 local disturbances lowered it, and r²SCAN+rVV10 relaxed it to zero stress. Plain r²SCAN then relaxed its atoms once more. Each site is a random O atom of a cell. The film only relaxes about the defect, and isn't melted or annealed with it, so an impurity that was there during growth may be bonded otherwise. Our plane-wave PAW DFT code relaxed each charge at fixed volume and spin, first in r²SCAN (500 eV) from distorted starts and from the neighbouring charges' structures, and then in HSE06 (450 eV) from the best of those, at the k-point (¼, ¼, ¼), with Γ too for the band edges. Spin–orbit coupling and zero-point motion are left out. Charged cells have Kumagai and Oba's correction, and vertical levels that of Gake et al., both in our own code, with the film's dielectric constants from perturbation theory in r²SCAN, at Γ in one to three of its cells.", "known_error": "In our tests, mostly on vacancies, H and main-group guests in oxides and nitrides, a site's thermodynamic level in HSE06 moved by 0.05 eV in VASP at the same structures (root mean square), by 0.2 in a cell four times as large, and by 0.2 with 60% more starts, which moved a mean of six sites by 0.1. Most hardly moved, and a few by 1 eV or more. Those starts moved HSE06's vertical levels by 0.4 eV, and formation energies in both HSE06 and r²SCAN by 0.2, apart from two sites in Si₃N₄. Where we compared them, HSE06's gaps of such cells lay from about 1.5 eV under measured ones (SiO₂ and AlN) to about 1 over (Nb₂O₅), so whether a level near an edge is in a real film's gap isn't settled.", "check_against_measurements": "In HSE06, eleven vertical levels in amorphous oxides were 0.9 eV from measured absorption, photoemission and detrapping energies (root mean square), which misses our bar of 0.6, though an absorption also has the attraction that these leave out. The error in a change was 1.2 eV, against 2.1 for predicting none. HSE06's thermodynamic levels in two silicate glasses failed against redox potentials in melts: under 80% of pairs were in order, and changes were worse than predicting none. A melt compensates each charge and these cells don't, and the errors follow the defect's charge, by about 1 eV for each unit.", "warnings": ["Some of these results are doubtful; see the notes after them."], "definitions": "A level is the Fermi level at which two relaxed charges are equal in energy, whatever barrier lies between them. A vertical level keeps the atoms of its first charge, and has no attraction between electron and hole. Each method's edges are its own highest filled and lowest empty levels of the same cell with nothing added. They can be tail states, and they and the film's own traps can lie on the miscoordinated atoms that a fast quench leaves. U is the level at which a charge gains an electron less that at which it loses one. It is given only at sites where every carrier is on or beside the defect, so its mean needn't be the difference of the mean levels. A carrier counts as spread if under about half of it lies in a sphere of 15 atoms' volume. So small a cell can't hold a shallow, hydrogen-like state. A state with no unpaired electron is spin-restricted. Each method has its own state of each charge, which is the lowest that it found, except that one with a spread carrier has to be 0.7 eV lower to count, and one with a carrier trapped elsewhere 0.5 eV. Charges that weren't tried can be lower, as the film itself can trap further carriers. A bond is any contact within 0.45 Å of the covalent radii's sum that no third atom bridges at over 80°. Formation energies have the Fermi level at the method's own valence edge, and exchange atoms with Cl₂ molecules and O₂ molecules. They leave out what the glass itself gained, where undoing the defect shows a gain. An atom's spin or share is that in its Voronoi cell.", "charges_tried": ["+1", "0", "−1"], "site": "3 of 6", "place_angstrom": [2.07, 9.24, 5.57], "bonds_of_the_O_that_was_there_in_r2scan": "Si at 1.61, Si at 1.61 Å", "the_host_cells_atoms_by_number_of_bonds_in_r2scan": {"O": {"2": 72}, "Si": {"4": 36}}, "structure_before_relaxing_made_from_the_r2scan_host": {"lattice_angstrom": [[11.573, 0.278, -0.173], [0.278, 11.647, -0.398], [-0.173, -0.398, 12.012]], "positions_angstrom": {"O1": [11.55, 1.8, 0.83], "O2": [6.22, 11.76, 7.34], "O3": [9.06, 4.94, 7.55], "O4": [9.46, 1.67, 4.5], "O5": [2.82, 9.29, 10.07], "O6": [7.83, 0.16, 9.58], "O7": [5.97, 9.45, 3.18], "O8": [5.04, 8.09, 9.3], "O9": [9.36, 8.62, 0.98], "O10": [10.92, 0.62, 6.37], "O11": [7.13, 5.08, 9.16], "O12": [0.29, 8.32, 0.13], "O13": [6.18, 2.17, 6.28], "O14": [11.46, 4.52, 8.47], "O15": [6.84, 6.25, 6.73], "O16": [9.42, 6.23, 2.07], "O17": [9.95, 2.42, 8.13], "O18": [7.97, 3.73, 5.26], "O19": [4.25, 6.67, 6.3], "O20": [4.4, 7.66, 2.12], "O21": [3.64, 11.32, 11.55], "O22": [7.16, 9.54, 8.37], "O23": [1.06, 10.72, 11.32], "O24": [9.03, 8.34, 3.58], "O25": [0.81, 1.28, 8.5], "O26": [10.84, 4.31, 1.14], "O27": [2.21, 3.88, 9.85], "O28": [11.27, 8.5, 5.04], "O29": [9.69, 3.98, 3.41], "O30": [7.28, 8.12, 10.61], "O31": [9.84, 0.25, 11.17], "O32": [7.1, 7.46, 2.0], "O33": [9.38, 9.54, 9.69], "O34": [6.67, 11.41, 4.75], "O35": [1.03, 6.26, 1.43], "O36": [5.77, 2.05, 1.22], "O37": [2.91, 9.65, 0.79], "O38": [0.55, 5.64, 10.83], "O39": [10.62, 11.47, 8.32], "O40": [3.7, 2.53, 2.79], "O41": [3.81, 9.52, 7.5], "O42": [4.88, 0.26, 3.14], "O43": [10.87, 10.9, 0.81], "O44": [11.3, 9.16, 2.58], "O45": [2.97, 0.24, 9.46], "O46": [2.83, 4.79, 7.46], "O47": [3.2, 2.32, 7.94], "O48": [2.83, 7.27, -0.07], "O49": [8.33, 0.5, 6.56], "O50": [5.54, 6.06, 10.92], "O51": [5.14, 8.74, -0.09], "O52": [10.55, 3.68, 5.95], "O53": [6.18, 2.53, 3.71], "O54": [4.28, 10.4, 4.9], "O55": [2.76, 7.27, 8.41], "O56": [4.34, 1.89, 10.96], "O57": [8.51, 7.28, 8.47], "O58": [1.81, 7.33, 3.75], "O59": [1.57, 6.69, 6.22], "O60": [5.64, 11.17, 9.85], "O61": [9.91, 10.68, 4.3], "O62": [0.06, 3.0, 11.02], "O63": [4.72, 4.18, 9.17], "O64": [2.75, 4.99, 2.92], "O65": [5.87, 7.0, 4.3], "O66": [11.7, 5.56, 3.37], "O67": [1.82, 3.33, 1.11], "O68": [5.49, 4.56, 5.28], "O69": [2.43, 0.01, 6.89], "O70": [6.23, 3.59, 11.29], "O71": [4.28, 4.17, 0.85], "Si72": [10.28, 3.91, 7.55], "Si73": [9.55, 11.15, 9.48], "Si74": [2.54, 10.13, 11.44], "Si75": [1.23, 6.99, 0.02], "Si76": [10.85, 9.31, 1.02], "Si77": [2.36, 0.97, 8.18], "Si78": [3.82, 8.29, 0.74], "Si79": [5.73, 7.65, 10.69], "Si80": [1.28, 7.89, 5.18], "Si81": [9.57, 0.42, 5.51], "Si82": [10.37, 9.19, 3.91], "Si83": [8.11, 8.6, 9.3], "Si84": [7.85, 5.89, 7.96], "Si85": [3.59, 8.6, 8.82], "Si86": [5.63, 6.13, 5.65], "Si87": [6.75, 11.07, 8.69], "Si88": [8.7, 7.67, 2.13], "Si89": [5.91, 4.7, 10.13], "Si90": [0.65, 4.19, 10.08], "Si91": [2.87, 6.34, 7.09], "Si92": [5.47, 10.8, 3.89], "Si93": [10.89, 1.11, 7.92], "Si94": [5.82, 7.87, 2.92], "Si95": [3.24, 10.19, 6.12], "Si96": [6.72, 0.65, 6.44], "Si97": [4.03, 0.35, 10.66], "Si98": [0.32, 3.05, 0.6], "Si99": [9.45, 3.27, 4.8], "Si100": [10.43, 5.05, 2.49], "Si101": [5.29, 3.13, 0.09], "Si102": [1.47, 5.98, 2.95], "Si103": [3.26, 3.78, 8.63], "Si104": [3.12, 3.77, 1.92], "Si105": [5.14, 1.8, 2.71], "Si106": [6.44, 3.27, 5.12], "Si107": [11.2, 0.36, 0.21], "Cl108": [2.07, 9.24, 5.57]}}, "gap_in_hse06_ev": 7.48, "gap_in_r2scan_ev": 6.37, "levels": [{"charges": "+1/0", "above_valence_edge_in_hse06_ev": 5.35, "below_conduction_edge_in_hse06_ev": 2.13, "above_valence_edge_in_r2scan_ev": 4.41, "notes_on_hse06": ["Here the spin changes on the atoms beside the Cl, and hardly on the Cl itself."]}, {"charges": "0/−1", "above_valence_edge_in_hse06_ev": 3.78, "below_conduction_edge_in_hse06_ev": 3.7, "above_valence_edge_in_r2scan_ev": 2.93, "notes_on_hse06": ["Here the spin changes on the atoms beside the Cl, and hardly on the Cl itself."]}, {"charges": "+1/−1", "above_valence_edge_in_hse06_ev": 4.56, "below_conduction_edge_in_hse06_ev": 2.91, "above_valence_edge_in_r2scan_ev": 3.67}], "vertical_levels": [{"from_charge": "0", "to_charge": "+1", "above_valence_edge_in_hse06_ev": 2.39, "below_conduction_edge_in_hse06_ev": 5.08}, {"from_charge": "0", "to_charge": "−1", "above_valence_edge_in_hse06_ev": 7.49, "below_conduction_edge_in_hse06_ev": -0.01, "notes_on_hse06": ["Here it lies within the conduction band."]}, {"from_charge": "−1", "to_charge": "0", "above_valence_edge_in_hse06_ev": 2.22, "below_conduction_edge_in_hse06_ev": 5.25}], "u_by_charge_in_hse06_ev": {"0": -1.57}, "states_in_hse06": [{"charge": "+1", "unpaired_electrons": 0, "lowest_of_the_charges_tried_at_fermi_levels": "below 4.56 eV", "formation_energy_in_hse06_ev": 0.53, "formation_energy_in_r2scan_ev": 1.37, "correction_included_in_hse06_ev": 0.5, "bonds_of_the_added_Cl": "Si at 2.15, Si at 2.19 Å", "other_minima": [{"uncorrected_energy_over_this_in_hse06_ev": 0.07, "unpaired_electrons": 0}], "unpaired_electrons_tried_in_either_method": [0], "starts": {"HSE06": 2, "r²SCAN": 12}, "largest_force_ev_per_angstrom": 0.032, "relaxed_positions_of_atoms_that_moved_over_0.15_angstrom": {"O7": [6.14, 9.44, 3.09], "O47": [3.18, 2.43, 8.07], "O54": [4.41, 10.15, 4.82], "O69": [1.85, -2.57, 5.93], "Si77": [2.32, 1.15, 8.35], "Si92": [5.6, 10.74, 3.83], "Si95": [3.39, 9.9, 6.0], "Si103": [3.28, 3.91, 8.74], "Cl108": [2.66, 11.95, 5.97]}}, {"charge": "0", "unpaired_electrons": 1, "carriers": "on or beside the defect", "formation_energy_in_hse06_ev": 5.88, "formation_energy_in_r2scan_ev": 5.78, "bonds_of_the_added_Cl": "Si at 2.06 Å", "atoms_with_most_spin": [{"atom": "Si80", "spin": 0.6, "from_the_added_atom_angstrom": 2.7, "bonds": "O at 1.63, O at 1.64, O at 1.64 Å"}, {"atom": "Cl108", "spin": 0.12}, {"atom": "O59", "spin": 0.11, "from_the_added_atom_angstrom": 4.2, "bonds": "Si at 1.61, Si at 1.63 Å"}], "other_minima": [{"uncorrected_energy_over_this_in_hse06_ev": -0.23, "unpaired_electrons": 1, "carriers": "some trapped elsewhere in the film"}], "unpaired_electrons_tried_in_either_method": [1], "starts": {"HSE06": 2, "r²SCAN": 18}, "largest_force_ev_per_angstrom": 0.023, "relaxed_positions_of_atoms_that_moved_over_0.15_angstrom": {"O5": [2.65, 9.31, 9.99], "O8": [4.88, 8.22, 9.19], "O22": [7.18, 9.56, 8.23], "O28": [11.22, 8.31, 5.11], "O29": [9.77, 3.81, 3.34], "O30": [7.18, 8.25, 10.48], "O31": [9.73, 0.12, 11.28], "O34": [6.85, 11.49, 4.69], "O39": [10.71, 11.54, 8.44], "O41": [3.42, 9.52, 7.32], "O47": [3.33, 2.38, 8.13], "O54": [4.57, 10.41, 5.04], "O55": [2.63, 7.27, 8.32], "O59": [1.47, 6.31, 6.18], "O61": [9.96, 10.6, 4.46], "O69": [2.7, 0.29, 6.86], "Si79": [5.64, 7.78, 10.56], "Si80": [1.24, 7.65, 5.27], "Si85": [3.39, 8.64, 8.71], "Si92": [5.64, 10.81, 3.89], "Si95": [3.29, 10.45, 5.99], "Si103": [3.32, 3.84, 8.76], "Cl108": [1.8, 10.22, 4.58]}}, {"charge": "−1", "unpaired_electrons": 0, "carriers": "on or beside the defect", "lowest_of_the_charges_tried_at_fermi_levels": "above 4.56 eV", "formation_energy_in_hse06_ev": 9.66, "formation_energy_in_r2scan_ev": 8.72, "correction_included_in_hse06_ev": 0.3, "bonds_of_the_added_Cl": "Si at 2.29 Å", "shortest_new_or_shortened_unbridged_contacts_between_the_films_cations": ["Si77–Si95 at 2.40 Å"], "unpaired_electrons_tried_in_either_method": [0, 2], "starts": {"HSE06": 1, "r²SCAN": 24}, "largest_force_ev_per_angstrom": 0.034, "relaxed_positions_of_atoms_that_moved_over_0.15_angstrom": {"O7": [5.85, 9.48, 3.31], "O10": [10.92, 0.47, 6.34], "O13": [6.34, 2.21, 6.28], "O17": [10.09, 2.34, 8.09], "O18": [8.01, 3.8, 5.11], "O21": [3.62, 11.34, 11.38], "O25": [0.96, 1.11, 8.33], "O29": [9.85, 3.89, 3.37], "O45": [3.08, 0.2, 9.22], "O47": [3.4, 2.26, 7.96], "O54": [4.24, 10.58, 5.04], "O55": [2.85, 7.15, 8.52], "O59": [1.63, 6.85, 6.31], "O69": [1.76, -2.22, 5.98], "Si77": [2.49, 0.86, 7.75], "Si80": [1.34, 8.02, 5.24], "Si93": [11.02, 1.01, 7.86], "Si95": [3.18, 10.4, 6.28], "Si97": [4.02, 0.38, 10.48], "Cl108": [2.34, 13.23, 5.22]}}], "notes_on_the_results": {"warnings": ["HSE06 often shares a hole between two O in silica, as at five of our six sites of Al there, where spin resonance finds it on one."]}}